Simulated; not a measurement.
{"formula": "Ti10C9", "space_group": "C2/c", "property": "relaxed structure and formation energy", "method": {"name": "r²SCAN", "program": "dft", "known_error": "On alloys and other crystals with few anions or none in our tests, it missed measured formation enthalpies by 0.05 eV per atom and volumes by 1.5% on average. Its competing phases and elements may have used one too. Put on one zero, their energies agreed within 0.13 meV per atom in nine of ten, but about one magnetic run in fifty ended in another state."}, "notes": ["A learned potential took the relaxation's first steps, and DFT finished it. No distortion of lower symmetry was looked for, except any that an order of spins or orbitals brings, so the crystal may be unstable against one.", "The hull is built from a list of measured and predicted phases of these elements, in the same method. Most of those were relaxed by a learned potential and then loosely by DFT, which in a few left the potential's cell as it was.", "In our tests the cohesive energies of 22 transition metals missed by 0.4 eV per atom on average, and a compound carries its elements' errors in proportion.", "The states at the Fermi level are averaged over about 0.1 eV.", "A label such as Ti1 counts that element's sites, in the structure's order.", "The formation energy is relative to ω-Ti (lower in r²SCAN than its usual form) and graphite.", "Our list of phases has no other structure of this formula, so none was compared."], "values": {"formation_energy_eV_per_atom": -0.982, "energy_above_hull_meV_per_atom": 1, "cohesive_energy_eV_per_atom": 7.05, "band_gap_eV": 0.0, "states_at_fermi_level_per_eV_per_atom": 0.25, "unenhanced_sommerfeld_coefficient_mJ_per_K2_per_mol_of_atoms": 0.58, "density_g_per_cm3": 4.8, "volume_Å3_per_atom": 10.69, "magnetic_order": "none", "dimensions_of_bonding": 3, "is_polar": false, "nearest_neighbours_Å": {"Ti–C": 2.04}, "neighbours": {"Ti1, Ti2 and Ti4": "5 C at 2.04 to 2.20 Å and 12 Ti at 2.94 to 3.23 Å", "Ti3 and Ti5": "6 C at 2.14 to 2.22 Å and 12 Ti at 3.00 to 3.11 Å [TiC₆ octahedron]", "C1, C2, C3, C4 and C5": "6 Ti at 2.04 to 2.22 Å"}, "lowest_mixture_of_other_formulas": [{"formula": "Ti6C5", "space_group": "C2/m", "share_of_atoms": 0.579, "formation_energy_eV_per_atom": -0.984, "structure_is_from": "Alexandria"}, {"formula": "TiC", "space_group": "Fm-3m", "share_of_atoms": 0.421, "formation_energy_eV_per_atom": -0.98, "structure_is_from": "the Materials Project"}], "energy_above_that_mixture_meV_per_atom": 1}, "structure": {"cell": {"a": 14.979, "b": 6.139, "c": 10.151, "beta": 119.45}, "sites": [["Ti", "8f", 0.0523, 0.1354, 0.1435], ["Ti", "8f", 0.0529, 0.3856, 0.6481], ["Ti", "8f", 0.1487, 0.3717, 0.4465], ["Ti", "8f", 0.1567, 0.1226, 0.9571], ["Ti", "8f", 0.2471, 0.1245, 0.7497], ["C", "4e", 0, 0.376, 0.25], ["C", "8f", 0.0991, 0.1238, 0.55], ["C", "8f", 0.0984, 0.3734, 0.0497], ["C", "8f", 0.1983, 0.1222, 0.3497], ["C", "8f", 0.2002, 0.3736, 0.8512]], "relaxed_in": "r²SCAN", "before_relaxation": {"source": "a guess, made by putting other elements into another crystal's structure, and relaxing or resizing it with learned potentials", "space_group": "C2/c", "cell": {"a": 15.047, "b": 6.158, "c": 10.186, "beta": 119.46}, "sites": [["Ti", "8f", 0.0526, 0.1372, 0.1432], ["Ti", "8f", 0.0543, 0.3876, 0.6476], ["Ti", "8f", 0.1483, 0.3721, 0.4467], ["Ti", "8f", 0.1582, 0.1219, 0.9604], ["Ti", "8f", 0.2471, 0.1249, 0.7488], ["C", "4e", 0, 0.3754, 0.25], ["C", "8f", 0.0989, 0.1239, 0.5497], ["C", "8f", 0.0987, 0.3741, 0.0491], ["C", "8f", 0.1984, 0.1227, 0.3494], ["C", "8f", 0.1998, 0.3738, 0.8509]]}}, "notes_on_the_results": {"notes": ["Through their 5 C, Ti1, Ti2 and Ti4 each share edges with 8 Ti, and corners with 9 Ti (Ti–C–Ti 94 to 179°). Through their 6 C, Ti3 and Ti5 each share edges with 12 Ti, and corners with 6 Ti (Ti–C–Ti 176 to 179°).", "The relaxed crystal is itself among the listed phases, one built by analogy with a form of Zr₁₀C₉.", "No lower state came from starting with parallel spins."]}, "run_times": {"relaxation_and_ground_state": ["The learned potential PET-MAD, first guess at the structure, which DFT may not use (38 atoms): 15 s on 4 vCPUs (AMD EPYC).", "r²SCAN single point, 5 runs (38 atoms): from 17 s (100 k-points, light settings) to 41 s (240 k-points) on 16 vCPUs (AMD EPYC), summing to 2.2 min.", "r²SCAN relaxation (38 atoms, 108 k-points, 5 steps): 36 s on 16 vCPUs (AMD EPYC).", "r²SCAN single point with band energies (38 atoms, 108 k-points, bands at 178 k-points): 59 s on 16 vCPUs (AMD EPYC).", "Together these used 62 vCPU-minutes."]}}